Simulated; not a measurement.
{"formula": "KNaSO4", "space_group": "P-3m1", "property": "electric field gradients and quadrupole couplings", "method": {"name": "r²SCAN", "program": "dft", "known_error": "In our tests on 74 crystals, 83 quadrupole couplings of various elements lay typically 10% from the measured ones, and within 25% four times in five, though small ones can be far off."}, "notes": ["The gradients are for atoms at rest. Vzz is the tensor's principal value of largest size. A coupling is the size of eQVzz/h, for the isotope's tabulated quadrupole moment Q (Stone, IAEA, INDC(NDS)-0833, 2021). A site's number counts its element's sites in the structure's order.", "The remaining notes are on the crystal's structure and ground state.", "A real form can lie above another if it is made at high pressure or temperature. DFT can also misrank two forms, as r²SCAN puts rutile above anatase, and hcp Co above bcc.", "The gap in r²SCAN is typically 20 to 30% too narrow, by our tests."], "caution": "The crystal's structure or ground state is in some doubt; see the notes after the results.", "structure": {"cell": {"a": 5.584, "c": 7.15}, "sites": [["K", "2d", "1/3", "2/3", 0.1629], ["Na", "1a", 0, 0, 0], ["Na", "1b", 0, 0, 0.5], ["S", "2d", "1/3", "2/3", 0.7175], ["O", "2d", "1/3", "2/3", 0.5139], ["O", "6i", 0.1888, 0.8112, 0.7912]], "relaxed_in": "r²SCAN", "starting_structure": "a calculated one from the Materials Project"}, "values": {"sites": {"K": {"Vzz_1e21_V_per_m2": -0.27, "asymmetry": 0.0, "isotope": "39K", "quadrupole_coupling_size_MHz": 0.396, "highest_NQR_line_MHz": 0.198}, "Na1": {"Vzz_1e21_V_per_m2": -0.36, "asymmetry": 0.0, "Vzz_axis": "along c", "isotope": "23Na", "quadrupole_coupling_size_MHz": 0.904, "highest_NQR_line_MHz": 0.452}, "Na2": {"Vzz_1e21_V_per_m2": -0.45, "asymmetry": 0.0, "Vzz_axis": "along c", "isotope": "23Na", "quadrupole_coupling_size_MHz": 1.12, "highest_NQR_line_MHz": 0.56}, "S": {"Vzz_1e21_V_per_m2": -1.84, "asymmetry": 0.0, "isotope": "33S", "quadrupole_coupling_size_MHz": 3.08, "highest_NQR_line_MHz": 1.54}, "O1": {"Vzz_1e21_V_per_m2": 12.9, "asymmetry": 0.0, "isotope": "17O", "quadrupole_coupling_size_MHz": 7.99, "highest_NQR_line_MHz": 2.4}, "O2": {"Vzz_1e21_V_per_m2": 13.5, "asymmetry": 0.04, "isotope": "17O", "quadrupole_coupling_size_MHz": 8.36, "highest_NQR_line_MHz": 2.51}}}, "ground_state": {"method": "r²SCAN", "program": "dft", "energy_above_hull_meV_per_atom": 34, "magnetic_order": "none"}, "notes_on_the_results": {"notes": ["The remaining notes are on the crystal's structure and ground state.", "Another structure of this formula, one from the Materials Project in space group P3m1, lies 20 meV per atom below the crystal."]}, "run_times": {"this_property": ["r²SCAN single point with electric field gradients (14 atoms, 243 k-points): 8 s on 4 vCPUs (AMD EPYC)."]}}